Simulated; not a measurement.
{"property": "hyperfine couplings of a paramagnetic defect, as ESR and ENDOR would see them", "host": "monoclinic HfO₂", "formula": "HfO2", "defect": "Lu on a site of Hf next to Zr on a site of Hf", "symbol": "Lu_Hf–Zr_Hf", "charge": 1, "spin_S": "1", "method": "Every coupling is calculated by DFT, and not measured, in the plane-wave PAW program VASP 6.6.1 (a patched build), with the tensors as in Szász, Hornos, Marsman and Gali (Phys. Rev. B 88, 075202). Each is under its method's name: the screened hybrid HSE06; DD-PBE0, an unscreened hybrid with a share of 1/ε∞ = 0.22 of exact exchange (with ε∞ from r²SCAN in our DFT code); the meta-GGA r²SCAN; or the GGA PBEsol. With less exact exchange a trapped carrier tends to spread further. The cell has 144 sites, on r²SCAN's lattice from our DFT code, with the Γ point alone, a cutoff of 400 eV and the PAW files Hf_sv, Lu, O and Zr_sv_GW. The starting structure and the spin came from an earlier search over sites, shapes and spins, in r²SCAN and HSE06 in our DFT code. HSE06 relaxed it at that spin, aiming at forces under 0.05 eV/Å. Each method was then made self-consistent at that one structure and spin, from HSE06's orbitals. The contact term includes VASP's perturbative term for the core's polarisation at O, which VASP finds with a GGA's potential in every method. It leaves out the frozen core's polarisation at Hf, Lu and Zr. No quadrupole coupling is given for Lu and Hf, as the field gradient there depends too much on the PAW file or on spin–orbit coupling. No zero-field splitting is given, since this method can't give one for spins on heavier atoms or on separate anions. The calculation is scalar-relativistic, with no spin–orbit coupling, and so has no g shift and no orbital term. It has no vibrations either. Nuclear spins, moments and abundances are from EasySpin's table, after Stone (IAEA INDC(NDS)-0658 and 0650).", "lab_check": "For nuclei other than transition-metal guests' own, the method passed its check against 73 measured couplings of 45 centres: HSE06's median error in a coupling's size was 7%, with 65 within 30%. DD-PBE0's was 7%, r²SCAN's 10% and PBEsol's 19%. HSE06's median error in 16 measured quadrupole couplings' sizes was 8%, and 58 of 71 centres had the point group of their source's model. Signs weren't checked, and many of the measured values were read from abstracts or from others' tables. Another 8 measured centres have no finished calculation.", "known_error": "In tests in HSE06 on a few centres, the largest coupling of the atom with the most spin changed by up to 7% in a cell twice as large (5 centres, in SiC, AlN, Si₃N₄ and HfO₂), by up to 3% with a higher cutoff and finer grids (9 centres), and by under 1% when relaxed further (10). In the first two of those tests, weaker couplings changed by up to 11% and 6%. All of those were at the Γ point. For five more centres in smaller cells of InGaZnO₄, In₂O₃ and ZnO, three of them at a mean-value point, the higher cutoff and finer grids changed none by over 4%. In narrower gaps the spin reaches further, and the errors are larger: for Se⁺ in Si, in PBEsol, 512 sites on a mesh changed the nearest Si's coupling by about 20%, and a weaker one by over a factor of two. Each PAW file was tested on a few small radicals or free ions, against all-electron X2C in PySCF in the same functional, with the coupling's operator by our own code. Each isotope below has VASP's error in a for the worst test with s-like spin, and for the worst with pure p or d spin, whose a comes from polarisation alone, where there was such a test. Those errors are percentages of the all-electron HSE06 value, and a positive one lies on the side away from zero. With p or d spin, much of r²SCAN's and PBEsol's difference from HSE06 in a is this error in the core's treatment, so b and the atoms' spins compare the functionals more fairly. The field gradients weren't tested in that way. Quadrupole couplings of B, Zn, Ga, Ge and In may be somewhat off. Searching 61 defects again, with three times the random moves, found a lower state at 7 of their 183 stable charges (4%).", "definitions": "Couplings are for H = S·A·I, with the state's whole spin S, and include the sign of the isotope's magnetic moment. The isotropic part a is the contact term. The axial part b is half of the dipolar principal value of largest size, so an axial tensor has a + 2b along its axis and a − b across it. At g = 2, 28.0 MHz splits a line by 1 mT. Vzz is the electric field gradient's principal value of largest size, and η is |Vxx − Vyy|/|Vzz|. In the methods other than HSE06, b and Vzz are from the principal values whose axes lie nearest to HSE06's. An atom's spin is the net spin, in electrons, of all the space that is nearer to it than to any other atom, so a vacancy's is shared among its neighbours. The parts by angular momentum are those within its PAW sphere, which misses much of a diffuse orbital and can take in some of a neighbour's. Places are in Å from the defect's middle. They and the axes are in the Cartesian frame of the primitive cell below. A small v is a vacancy.", "notes": ["A small a of Zr is rough, and wasn't used in finding the point group. The couplings were calculated with VASP's fine grid doubled. "], "structure_in_HSE06": {"in_words": "One Lu lies on a 7-fold site of Hf, with 7 O at 2.13 to 2.43 Å. One Zr lies on a 7-fold site of Hf, with 7 O at 2.07 to 2.18 Å. Those two atoms are 3.52 Å apart.", "atoms_as_element_x_y_z_spin": ["Lu 0.21 -1.18 -1.29 0.01", "Zr -0.21 1.18 1.29 -0.02", "O 1.07 -0.39 0.84 0.49", "O 1.57 2.24 1.61 0.00", "O -0.80 2.63 -0.13 0.00", "O 2.13 -2.06 -1.00 0.05", "O -0.43 -2.61 -2.78 0.01", "O -1.23 2.64 2.52 0.00", "O 0.72 0.30 3.05 0.46", "O -1.70 -0.02 2.32 0.00", "O -1.31 0.12 -0.27 0.01", "O -0.86 -2.67 -0.07 0.00", "O 1.51 0.55 -1.92 0.81", "O -0.82 0.02 -2.99 0.00"]}, "spin_on_all_atoms_by_element": {"HSE06": {"Hf": -0.05, "Lu": 0.01, "O": 2.07, "Zr": -0.02}, "DD-PBE0": {"Hf": -0.05, "Lu": 0.01, "O": 2.06, "Zr": -0.02}, "r²SCAN": {"Hf": -0.06, "Lu": 0.03, "O": 2.06, "Zr": -0.02}, "PBEsol": {"Hf": -0.05, "Lu": 0.03, "O": 2.04, "Zr": -0.01}}, "isotopes": {"¹⁷⁵Lu": {"I": "7/2", "γ/2π_MHz/T": 4.862, "Q_barn": 3.49, "natural_abundance_percent": 97.41, "tests_on_radicals": {"with pure d spin": "none", "with s-like spin": {"all_electron_a_in_HSE06_MHz": 5765, "VASP's_error_percent": {"HSE06": 9, "r²SCAN": 11, "PBEsol": 10}}, "VASP's_error_in_b_in_HSE06_percent": 13}}, "⁹¹Zr": {"I": "5/2", "γ/2π_MHz/T": -3.975, "Q_barn": -0.176, "natural_abundance_percent": 11.22, "tests_on_radicals": {"with pure d spin": {"all_electron_a_in_HSE06_MHz": 241, "VASP's_error_percent": {"HSE06": 16, "r²SCAN": 58}}, "with s-like spin": {"all_electron_a_in_HSE06_MHz": -255, "VASP's_error_percent": {"HSE06": -12, "r²SCAN": -9, "PBEsol": -10}}, "VASP's_error_in_b_in_HSE06_percent": 0}}, "¹⁷O": {"I": "5/2", "γ/2π_MHz/T": -5.774, "Q_barn": -0.0256, "natural_abundance_percent": 0.038, "tests_on_radicals": {"with s-like spin": {"all_electron_a_in_HSE06_MHz": -275, "VASP's_error_percent": {"HSE06": 3, "r²SCAN": 15, "PBEsol": 6}}, "with pure p spin": {"all_electron_a_in_HSE06_MHz": -58.8, "VASP's_error_percent": {"HSE06": 5, "r²SCAN": 69, "PBEsol": 19}}, "VASP's_error_in_b_in_HSE06_percent": 2}}, "¹⁷⁷Hf": {"I": "7/2", "γ/2π_MHz/T": 1.728, "Q_barn": 3.37, "natural_abundance_percent": 18.6, "tests_on_radicals": {"with pure d spin": "none", "with s-like spin": {"all_electron_a_in_HSE06_MHz": 511, "VASP's_error_percent": {"HSE06": 10, "r²SCAN": 10, "PBEsol": 12}}, "VASP's_error_in_b_in_HSE06_percent": -7}}}, "about_the_shells": "No symmetry was imposed on the runs. The approximate point group has those of the crystal's operations that keep the nearby atoms within 0.07 Å (0.2 Å in a flexible network, if its bonds match), and the main spins and their couplings within 15%, in HSE06 or on a mesh if one was run. Spins and tensors are averaged over it, since the supercell and its k-point often have less symmetry than the defect. Where they split like nuclei by more than that, the group found is too low. A shell is the nuclei of one element that lie about as far from the defect's middle and whose principal values match within about 5% of the largest, by symmetry or by chance. Its values are their mean, and its place, neighbours and axis are those of one of them. Only the defect's own atoms, those with the most spin and the most strongly coupled are given, and none that lies nearly as close to the defect's image in the next cell. The values are for one frozen structure, whose spin can be gathered on fewer atoms than ESR finds. A real centre that hops or tunnels between like distortions shows their average, and one on another of the host's sites may differ.", "approximate_point_group": "C1", "shells": [{"nucleus": "¹⁷⁵Lu", "count": 1, "role": "the defect's own", "place_Å": "0.21 -1.18 -1.29", "from_the_nearest_atom_with_the_most_spin_Å": 2.25, "neighbours": "7 O at 2.13 to 2.43 Å", "spin_on_each_atom": {"HSE06": 0.006, "DD-PBE0": 0.008, "r²SCAN": 0.025, "PBEsol": 0.032}, "spin_in_its_sphere_in_HSE06": {"s": -0.002, "p": 0.002, "d": -0.004, "f": 0.011}, "isotropic_a_MHz": {"HSE06": -18.4, "DD-PBE0": -18.4, "r²SCAN": -10.3, "PBEsol": -15.5}, "axial_b_MHz": {"HSE06": 4.66, "DD-PBE0": 4.62, "r²SCAN": 4.15, "PBEsol": 3.83}, "principal_values_in_HSE06_MHz": [-24.9, -21.2, -9.11], "axis_of_b_in_HSE06": "0.24 0.30 0.92"}, {"nucleus": "⁹¹Zr", "count": 1, "role": "the defect's own", "place_Å": "-0.21 1.18 1.29", "from_the_nearest_atom_with_the_most_spin_Å": 3.69, "neighbours": "7 O at 2.07 to 2.18 Å", "spin_on_each_atom": {"HSE06": -0.022, "DD-PBE0": -0.021, "r²SCAN": -0.019, "PBEsol": -0.014}, "spin_in_its_sphere_in_HSE06": {"s": -0.003, "p": -0.001, "d": -0.016}, "isotropic_a_MHz": {"HSE06": 6.28, "DD-PBE0": 5.7, "r²SCAN": 5.47, "PBEsol": 4.72}, "axial_b_MHz": {"HSE06": -0.39, "DD-PBE0": -0.37, "r²SCAN": -0.33, "PBEsol": -0.24}, "principal_values_in_HSE06_MHz": [7.04, 6.28, 5.51], "quadrupole_coupling_eQVzz/h_MHz": {"HSE06": -36.4, "DD-PBE0": -36.4, "r²SCAN": -36.4, "PBEsol": -35.6}, "η_in_HSE06": 0.48}, {"nucleus": "¹⁷O", "count": 1, "role": "the one with the most spin in HSE06", "place_Å": "1.51 0.55 -1.92", "neighbours": "2 Hf at 2.11 to 2.27 Å and 1 Lu at 2.25 Å", "spin_on_each_atom": {"HSE06": 0.805, "DD-PBE0": 0.784, "r²SCAN": 0.653, "PBEsol": 0.486}, "spin_in_its_sphere_in_HSE06": {"s": 0.012, "p": 0.646}, "isotropic_a_MHz": {"HSE06": -23.3, "DD-PBE0": -21.8, "r²SCAN": -39.6, "PBEsol": -9.89}, "core's_part_of_a_in_HSE06_MHz": 51.0, "axial_b_MHz": {"HSE06": -59.1, "DD-PBE0": -57.6, "r²SCAN": -47.6, "PBEsol": -31.2}, "principal_values_in_HSE06_MHz": [-141, 37.1, 34.4], "axis_of_b_in_HSE06": "-0.44 0.81 0.38", "quadrupole_coupling_eQVzz/h_MHz": {"HSE06": -14.0, "DD-PBE0": -13.6, "r²SCAN": -10.8, "PBEsol": -6.47}, "η_in_HSE06": 0.04}, {"nucleus": "¹⁷O", "count": 1, "place_Å": "1.07 -0.39 0.84", "from_the_nearest_atom_with_the_most_spin_Å": 2.95, "neighbours": "1 Zr at 2.07 Å, 1 Hf at 2.10 Å, 1 O at 2.34 Å and 1 Lu at 2.43 Å", "spin_on_each_atom": {"HSE06": 0.486, "DD-PBE0": 0.481, "r²SCAN": 0.449, "PBEsol": 0.407}, "spin_in_its_sphere_in_HSE06": {"s": 0.01, "p": 0.411}, "isotropic_a_MHz": {"HSE06": -26.4, "DD-PBE0": -24.6, "r²SCAN": -34.9, "PBEsol": -13.8}, "core's_part_of_a_in_HSE06_MHz": 32.8, "axial_b_MHz": {"HSE06": -38.1, "DD-PBE0": -37.7, "r²SCAN": -34.8, "PBEsol": -29.3}, "principal_values_in_HSE06_MHz": [-103, 12.4, 11.0], "axis_of_b_in_HSE06": "-0.07 -0.01 1.00", "quadrupole_coupling_eQVzz/h_MHz": {"HSE06": -8.82, "DD-PBE0": -8.69, "r²SCAN": -7.74, "PBEsol": -6.38}, "η_in_HSE06": 0.33}, {"nucleus": "¹⁷O", "count": 1, "place_Å": "0.72 0.30 3.05", "from_the_nearest_atom_with_the_most_spin_Å": 5.04, "neighbours": "2 Hf at 2.12 to 2.13 Å, 1 Zr at 2.17 Å and 1 O at 2.34 Å", "spin_on_each_atom": {"HSE06": 0.462, "DD-PBE0": 0.457, "r²SCAN": 0.413, "PBEsol": 0.358}, "spin_in_its_sphere_in_HSE06": {"s": 0.01, "p": 0.391}, "isotropic_a_MHz": {"HSE06": -27.3, "DD-PBE0": -25.6, "r²SCAN": -34.8, "PBEsol": -15.1}, "core's_part_of_a_in_HSE06_MHz": 31.5, "axial_b_MHz": {"HSE06": -36.8, "DD-PBE0": -36.3, "r²SCAN": -32.8, "PBEsol": -27.2}, "principal_values_in_HSE06_MHz": [-101, 9.83, 9.2], "axis_of_b_in_HSE06": "-0.31 0.50 0.81", "quadrupole_coupling_eQVzz/h_MHz": {"HSE06": -7.69, "DD-PBE0": -7.59, "r²SCAN": -6.66, "PBEsol": -5.36}, "η_in_HSE06": 0.23}, {"nucleus": "¹⁷O", "count": 1, "place_Å": "1.99 2.96 -1.03", "from_the_nearest_atom_with_the_most_spin_Å": 2.61, "neighbours": "3 Hf at 2.04 to 2.17 Å", "spin_on_each_atom": {"HSE06": 0.108, "DD-PBE0": 0.116, "r²SCAN": 0.137, "PBEsol": 0.136}, "spin_in_its_sphere_in_HSE06": {"s": 0.003, "p": 0.096}, "isotropic_a_MHz": {"HSE06": -8.66, "DD-PBE0": -8.34, "r²SCAN": -11.4, "PBEsol": -4.65}, "core's_part_of_a_in_HSE06_MHz": 7.81, "axial_b_MHz": {"HSE06": -9.22, "DD-PBE0": -9.84, "r²SCAN": -11.2, "PBEsol": -10.5}, "principal_values_in_HSE06_MHz": [-27.1, 0.72, 0.4], "axis_of_b_in_HSE06": "0.43 0.90 0.02", "quadrupole_coupling_eQVzz/h_MHz": {"HSE06": -1.91, "DD-PBE0": -2.04, "r²SCAN": -2.26, "PBEsol": -2.04}, "η_in_HSE06": 0.51}, {"nucleus": "¹⁷⁷Hf", "count": 1, "place_Å": "3.33 1.59 -1.74", "from_the_nearest_atom_with_the_most_spin_Å": 2.11, "neighbours": "7 O at 2.04 to 2.20 Å", "spin_on_each_atom": {"HSE06": -0.017, "DD-PBE0": -0.017, "r²SCAN": -0.017, "PBEsol": -0.012}, "spin_in_its_sphere_in_HSE06": {"s": -0.001, "p": -0.001, "d": -0.018}, "isotropic_a_MHz": {"HSE06": -9.88, "DD-PBE0": -9.66, "r²SCAN": -9.56, "PBEsol": -7.26}, "axial_b_MHz": {"HSE06": -0.37, "DD-PBE0": -0.35, "r²SCAN": -0.32, "PBEsol": -0.21}, "principal_values_in_HSE06_MHz": [-10.6, -9.88, -9.16]}, {"nucleus": "¹⁷O", "count": 1, "place_Å": "2.13 -2.06 -1.00", "from_the_nearest_atom_with_the_most_spin_Å": 2.84, "neighbours": "2 Hf at 2.04 to 2.09 Å and 1 Lu at 2.13 Å", "spin_on_each_atom": {"HSE06": 0.051, "DD-PBE0": 0.055, "r²SCAN": 0.08, "PBEsol": 0.093}, "spin_in_its_sphere_in_HSE06": {"s": 0.002, "p": 0.046}, "isotropic_a_MHz": {"HSE06": -4.69, "DD-PBE0": -4.62, "r²SCAN": -7.22, "PBEsol": -3.46}, "core's_part_of_a_in_HSE06_MHz": 3.72, "axial_b_MHz": {"HSE06": -2.41, "DD-PBE0": -2.66, "r²SCAN": -4.15, "PBEsol": -4.98}, "principal_values_in_HSE06_MHz": [-9.51, -4.52, -0.05], "quadrupole_coupling_eQVzz/h_MHz": {"HSE06": 1.32, "DD-PBE0": 1.35, "r²SCAN": 1.56, "PBEsol": 1.55}, "η_in_HSE06": 0.37}], "agreement_between_methods": {"about": "Each is against HSE06. The overlap is 1 − Σ|s − s′|/Σ(|s| + |s′|) over all atoms, and is 1 where their spins are the same. The counts and the mean are over the shells above that have a principal value of 5 MHz or more in HSE06, and the mean is of the changes' sizes, in the principal value whose axis lies nearest to that of HSE06's largest. DD-PBE0 has nearly HSE06's share of exact exchange in this host, so their agreement is little test.", "DD-PBE0": {"overlap_of_the_atoms'_spins": 0.99, "shells_with_the_same_sign_of_a": "8 of 8", "same_strongest_shell": true, "mean_change_in_the_largest_principal_value_percent": 3}, "r²SCAN": {"overlap_of_the_atoms'_spins": 0.88, "shells_with_the_same_sign_of_a": "8 of 8", "same_strongest_shell": true, "mean_change_in_the_largest_principal_value_percent": 18}, "PBEsol": {"overlap_of_the_atoms'_spins": 0.76, "shells_with_the_same_sign_of_a": "8 of 8", "same_strongest_shell": false, "mean_change_in_the_largest_principal_value_percent": 28}}, "host_crystal": {"space_group": "P2_1/c", "primitive_cell_Å": ["5.1136 0.0000 -0.0068", "0.0000 5.1816 0.0000", "-0.8647 0.0000 5.2237"], "supercell_matrix": [[-1, 2, -1], [1, 2, 1], [2, -1, -1]], "nearest_image_Å": 12.4}, "run_times": ["a rough start in PBEsol or PBEsol+U, an HSE06 relaxation, and the couplings in HSE06 and then in the three other methods, in VASP (144 atoms): 16,579 s on 16 vCPUs (AMD EPYC)."]}